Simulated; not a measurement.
{"material": "amorphous LaTaO₄ on 4H-SiC", "family": "amorphous insulators on GaN and silicon carbide", "design": {"channel": "4H-SiC", "host": "La", "guest": "Ta", "share": 0.5, "nitrogen": 0}, "what": "one periodic stack of amorphous LaTaO₄ and 4H-SiC(0001), with two interfaces", "formula": "La15Ta15C120H24O72Si120", "method": "Quenched from the melt with the learned potential PET-MAD, and partly relaxed in r²SCAN with the channel's inner planes held. The barriers use this stack's line-up, HSE06 edges for the channel, and dielectric-dependent PBE0 edges for the vibrating glass. The channel is two mirrored halves, whose backs are capped with hydrogen and face each other across a gap.", "check_against_measurements": {"summary": "Barriers for holes were compared with 18 photoemission values from three groups, mostly of simple oxides on GaN. A change of insulator within one group's values was 0.63 eV off, against 1.03 eV for predicting no change, but among the metal oxides alone it was hardly better than predicting no change. Barriers for electrons failed the same check (1.6 eV off, no better than no change), and oxynitrides, the interface's own dipole and the other properties are unchecked.", "properties": {"barrier for holes": {"bar": "missed, with an error in a change of 0.63 eV, where 0.5 was allowed and predicting no change gives 1.03", "least_change_taken_as_resolved": "0.65 eV"}}, "failed": {"barrier for electrons": "an error in a change of 1.63 eV, against a bar of 0.50 and 1.60 for predicting no change"}}, "known_limit": "Against 12 measured cases on GaN and SiC, ten of this method's conduction edges were within about 0.8 eV, as often high as low. MgO's was about 3 eV too low, and that of an oxide of Al and Ti 1.5 eV too high. So a change in the barrier for electrons between insulators was no better than predicting none.", "caveats": ["By our own rule, a cell is partly crystallised if its cations' strongest Bragg peak is over half a perfect crystal's. Glassy ones have 0.15 to 0.4 of it, and some lie between.", "The hybrid's gaps of these glasses can miss those of real films by about 2 eV either way. Silica's is 9.9 eV against a measured 8.9 (Afanas'ev and Stesmans, 2000), and MgO's barriers on GaN are 2.3 eV for holes and 0.1 for electrons, against a measured 1.2 and 2.8 (Supardan and colleagues, 2019)."], "quench_ps": 13.8, "partly_crystallised": false, "strongest_bragg_peak_of_the_cations": 0.413, "barriers_ev": {"electrons": 1.123, "holes": 1.538}, "r2scan_gap_at_one_k_point_ev": 1.792, "largest_force_left_ev_angstrom": 0.045, "structure_from_learned_potential": {"lattice_angstrom": [[9.228, 5.328, 0.0], [-9.228, 5.328, 0.0], [0.0, 0.0, 44.783]], "sites_fractional": [["Si", 0.0021, 0.5014, 0.6135], ["Si", 0.1702, 0.8373, 0.613], ["Si", 0.0026, 1.0, 0.6079], ["Si", 0.1616, 0.3276, 0.6106], ["Si", 0.3362, 0.6722, 0.6134], ["Si", 0.3304, 0.1653, 0.6132], ["Si", 0.4947, 0.4971, 0.6137], ["Si", 0.6716, 0.8353, 0.6149], ["Si", 0.5, 0.0027, 0.6134], ["Si", 0.6675, 0.3345, 0.6134], ["Si", 0.8378, 0.6693, 0.6134], ["Si", 0.8325, 0.1711, 0.6114], ["C", 0.1678, 0.6685, 0.5989], ["C", 0.3344, 0.0015, 0.5981], ["C", 0.1681, 0.1667, 0.5963], ["C", 0.3304, 0.5001, 0.5988], ["C", 0.5048, 0.8364, 0.5993], ["C", 0.4997, 0.3332, 0.5991], ["C", 0.667, 0.6664, 0.5999], ["C", 0.8335, 0.0023, 0.5984], ["C", 0.6659, 0.1685, 0.5981], ["C", 0.835, 0.5012, 0.599], ["C", 0.0016, 0.8326, 0.5975], ["C", 0.9991, 0.3351, 0.5974], ["Si", 0.1668, 0.6668, 0.5564], ["Si", 0.3337, 0.0002, 0.5561], ["Si", 0.1672, 0.1665, 0.5549], ["Si", 0.333, 0.5004, 0.5563], ["Si", 0.501, 0.8339, 0.5566], ["Si", 0.5001, 0.3333, 0.5565], ["Si", 0.6664, 0.6665, 0.5568], ["Si", 0.833, 0.0001, 0.5557], ["Si", 0.6661, 0.167, 0.556], ["Si", 0.8335, 0.5001, 0.5564], ["Si", 0.0004, 0.833, 0.5555], ["Si", 0.9997, 0.3341, 0.5556], ["C", 0.1667, 0.5, 0.5418], ["C", 0.3333, 0.8333, 0.5418], ["C", 0.1667, 1.0, 0.5418], ["C", 0.3333, 0.3333, 0.5418], ["C", 0.5, 0.6667, 0.5418], ["C", 0.5, 0.1667, 0.5418], ["C", 0.6667, 0.5, 0.5418], ["C", 0.8333, 0.8333, 0.5418], ["C", 0.6667, 1.0, 0.5418], ["C", 0.8333, 0.3333, 0.5418], ["C", 0.0, 0.6667, 0.5418], ["C", 0.0, 0.1667, 0.5418], ["Si", 0.1667, 0.5, 0.4995], ["Si", 0.3333, 0.8333, 0.4995], ["Si", 0.1667, 1.0, 0.4995], ["Si", 0.3333, 0.3333, 0.4995], ["Si", 0.5, 0.6667, 0.4995], ["Si", 0.5, 0.1667, 0.4995], ["Si", 0.6667, 0.5, 0.4995], ["Si", 0.8333, 0.8333, 0.4995], ["Si", 0.6667, 1.0, 0.4995], ["Si", 0.8333, 0.3333, 0.4995], ["Si", 0.0, 0.6667, 0.4995], ["Si", 0.0, 0.1667, 0.4995], ["C", 0.1667, 0.6667, 0.4854], ["C", 0.3333, 0.0, 0.4854], ["C", 0.1667, 0.1667, 0.4854], ["C", 0.3333, 0.5, 0.4854], ["C", 0.5, 0.8333, 0.4854], ["C", 0.5, 0.3333, 0.4854], ["C", 0.6667, 0.6667, 0.4854], ["C", 0.8333, 0.0, 0.4854], ["C", 0.6667, 0.1667, 0.4854], ["C", 0.8333, 0.5, 0.4854], ["C", 0.0, 0.8333, 0.4854], ["C", 0.0, 0.3333, 0.4854], ["Si", 0.1667, 0.6667, 0.4432], ["Si", 0.3333, 0.0, 0.4432], ["Si", 0.1667, 0.1667, 0.4432], ["Si", 0.3333, 0.5, 0.4432], ["Si", 0.5, 0.8333, 0.4432], ["Si", 0.5, 0.3333, 0.4432], ["Si", 0.6667, 0.6667, 0.4432], ["Si", 0.8333, 0.0, 0.4432], ["Si", 0.6667, 0.1667, 0.4432], ["Si", 0.8333, 0.5, 0.4432], ["Si", 0.0, 0.8333, 0.4432], ["Si", 0.0, 0.3333, 0.4432], ["C", 1.0, 0.5, 0.4293], ["C", 0.1667, 0.8333, 0.4293], ["C", 0.0, 0.0, 0.4293], ["C", 0.1667, 0.3333, 0.4293], ["C", 0.3333, 0.6667, 0.4293], ["C", 0.3333, 0.1667, 0.4293], ["C", 0.5, 0.5, 0.4293], ["C", 0.6667, 0.8333, 0.4293], ["C", 0.5, 1.0, 0.4293], ["C", 0.6667, 0.3333, 0.4293], ["C", 0.8333, 0.6667, 0.4293], ["C", 0.8333, 0.1667, 0.4293], ["Si", 1.0, 0.5, 0.387], ["Si", 0.1667, 0.8333, 0.387], ["Si", 0.0, 0.0, 0.387], ["Si", 0.1667, 0.3333, 0.387], ["Si", 0.3333, 0.6667, 0.387], ["Si", 0.3333, 0.1667, 0.387], ["Si", 0.5, 0.5, 0.387], ["Si", 0.6667, 0.8333, 0.387], ["Si", 0.5, 1.0, 0.387], ["Si", 0.6667, 0.3333, 0.387], ["Si", 0.8333, 0.6667, 0.387], ["Si", 0.8333, 0.1667, 0.387], ["C", 0.1667, 0.6667, 0.373], ["C", 0.3333, 0.0, 0.373], ["C", 0.1667, 0.1667, 0.373], ["C", 0.3333, 0.5, 0.373], ["C", 0.5, 0.8333, 0.373], ["C", 0.5, 0.3333, 0.373], ["C", 0.6667, 0.6667, 0.373], ["C", 0.8333, 0.0, 0.373], ["C", 0.6667, 0.1667, 0.373], ["C", 0.8333, 0.5, 0.373], ["C", 0.0, 0.8333, 0.373], ["C", 0.0, 0.3333, 0.373], ["H", 0.1667, 0.6667, 0.3491], ["H", 0.3333, 0.0, 0.3491], ["H", 0.1667, 0.1667, 0.3491], ["H", 0.3333, 0.5, 0.3491], ["H", 0.5, 0.8333, 0.3491], ["H", 0.5, 0.3333, 0.3491], ["H", 0.6667, 0.6667, 0.3491], ["H", 0.8333, 0.0, 0.3491], ["H", 0.6667, 0.1667, 0.3491], ["H", 0.8333, 0.5, 0.3491], ["H", 0.0, 0.8333, 0.3491], ["H", 0.0, 0.3333, 0.3491], ["Si", 0.9994, 0.4965, 0.0004], ["Si", 0.1653, 0.8333, 0.0013], ["Si", 0.9976, 0.0, 0.0003], ["Si", 0.1637, 0.3317, 0.9981], ["Si", 0.3328, 0.6703, 0.998], ["Si", 0.3401, 0.172, 0.0007], ["Si", 0.5016, 0.5003, 0.9992], ["Si", 0.6664, 0.8332, 0.0014], ["Si", 0.4981, 0.999, 0.9994], ["Si", 0.6682, 0.3366, 0.0015], ["Si", 0.8353, 0.667, 0.002], ["Si", 0.8337, 0.1642, 0.0006], ["C", 0.1657, 0.6657, 0.0137], ["C", 0.3337, 0.0012, 0.014], ["C", 0.1682, 0.1674, 0.0128], ["C", 0.3324, 0.5008, 0.0117], ["C", 0.4992, 0.8335, 0.0137], ["C", 0.5021, 0.3367, 0.0152], ["C", 0.667, 0.6664, 0.014], ["C", 0.8325, 0.9993, 0.015], ["C", 0.6664, 0.1659, 0.013], ["C", 0.836, 0.501, 0.0147], ["C", 0.0002, 0.8351, 0.0145], ["C", 0.9995, 0.3309, 0.0142], ["Si", 0.1666, 0.6662, 0.0561], ["Si", 0.3336, 0.0004, 0.0563], ["Si", 0.167, 0.1672, 0.0558], ["Si", 0.3329, 0.5001, 0.0552], ["Si", 0.4995, 0.8333, 0.0561], ["Si", 0.5001, 0.3341, 0.0567], ["Si", 0.6663, 0.6663, 0.0564], ["Si", 0.8333, 0.0001, 0.0567], ["Si", 0.6664, 0.1661, 0.056], ["Si", 0.834, 0.5002, 0.0567], ["Si", 0.0002, 0.8339, 0.0567], ["Si", 0.0002, 0.3328, 0.0563], ["C", 0.1667, 0.5, 0.0702], ["C", 0.3333, 0.8333, 0.0702], ["C", 0.1667, 1.0, 0.0702], ["C", 0.3333, 0.3333, 0.0702], ["C", 0.5, 0.6667, 0.0702], ["C", 0.5, 0.1667, 0.0702], ["C", 0.6667, 0.5, 0.0702], ["C", 0.8333, 0.8333, 0.0702], ["C", 0.6667, 1.0, 0.0702], ["C", 0.8333, 0.3333, 0.0702], ["C", 0.0, 0.6667, 0.0702], ["C", 0.0, 0.1667, 0.0702], ["Si", 0.1667, 0.5, 0.1124], ["Si", 0.3333, 0.8333, 0.1124], ["Si", 0.1667, 1.0, 0.1124], ["Si", 0.3333, 0.3333, 0.1124], ["Si", 0.5, 0.6667, 0.1124], ["Si", 0.5, 0.1667, 0.1124], ["Si", 0.6667, 0.5, 0.1124], ["Si", 0.8333, 0.8333, 0.1124], ["Si", 0.6667, 1.0, 0.1124], ["Si", 0.8333, 0.3333, 0.1124], ["Si", 0.0, 0.6667, 0.1124], ["Si", 0.0, 0.1667, 0.1124], ["C", 0.1667, 0.6667, 0.1265], ["C", 0.3333, 0.0, 0.1265], ["C", 0.1667, 0.1667, 0.1265], ["C", 0.3333, 0.5, 0.1265], ["C", 0.5, 0.8333, 0.1265], ["C", 0.5, 0.3333, 0.1265], ["C", 0.6667, 0.6667, 0.1265], ["C", 0.8333, 0.0, 0.1265], ["C", 0.6667, 0.1667, 0.1265], ["C", 0.8333, 0.5, 0.1265], ["C", 0.0, 0.8333, 0.1265], ["C", 0.0, 0.3333, 0.1265], ["Si", 0.1667, 0.6667, 0.1687], ["Si", 0.3333, 0.0, 0.1687], ["Si", 0.1667, 0.1667, 0.1687], ["Si", 0.3333, 0.5, 0.1687], ["Si", 0.5, 0.8333, 0.1687], ["Si", 0.5, 0.3333, 0.1687], ["Si", 0.6667, 0.6667, 0.1687], ["Si", 0.8333, 0.0, 0.1687], ["Si", 0.6667, 0.1667, 0.1687], ["Si", 0.8333, 0.5, 0.1687], ["Si", 0.0, 0.8333, 0.1687], ["Si", 0.0, 0.3333, 0.1687], ["C", 1.0, 0.5, 0.1826], ["C", 0.1667, 0.8333, 0.1826], ["C", 0.0, 0.0, 0.1826], ["C", 0.1667, 0.3333, 0.1826], ["C", 0.3333, 0.6667, 0.1826], ["C", 0.3333, 0.1667, 0.1826], ["C", 0.5, 0.5, 0.1826], ["C", 0.6667, 0.8333, 0.1826], ["C", 0.5, 1.0, 0.1826], ["C", 0.6667, 0.3333, 0.1826], ["C", 0.8333, 0.6667, 0.1826], ["C", 0.8333, 0.1667, 0.1826], ["Si", 1.0, 0.5, 0.2249], ["Si", 0.1667, 0.8333, 0.2249], ["Si", 0.0, 0.0, 0.2249], ["Si", 0.1667, 0.3333, 0.2249], ["Si", 0.3333, 0.6667, 0.2249], ["Si", 0.3333, 0.1667, 0.2249], ["Si", 0.5, 0.5, 0.2249], ["Si", 0.6667, 0.8333, 0.2249], ["Si", 0.5, 1.0, 0.2249], ["Si", 0.6667, 0.3333, 0.2249], ["Si", 0.8333, 0.6667, 0.2249], ["Si", 0.8333, 0.1667, 0.2249], ["C", 0.1667, 0.6667, 0.239], ["C", 0.3333, 0.0, 0.239], ["C", 0.1667, 0.1667, 0.239], ["C", 0.3333, 0.5, 0.239], ["C", 0.5, 0.8333, 0.239], ["C", 0.5, 0.3333, 0.239], ["C", 0.6667, 0.6667, 0.239], ["C", 0.8333, 0.0, 0.239], ["C", 0.6667, 0.1667, 0.239], ["C", 0.8333, 0.5, 0.239], ["C", 0.0, 0.8333, 0.239], ["C", 0.0, 0.3333, 0.239], ["H", 0.1667, 0.6667, 0.2629], ["H", 0.3333, 0.0, 0.2629], ["H", 0.1667, 0.1667, 0.2629], ["H", 0.3333, 0.5, 0.2629], ["H", 0.5, 0.8333, 0.2629], ["H", 0.5, 0.3333, 0.2629], ["H", 0.6667, 0.6667, 0.2629], ["H", 0.8333, 0.0, 0.2629], ["H", 0.6667, 0.1667, 0.2629], ["H", 0.8333, 0.5, 0.2629], ["H", 0.0, 0.8333, 0.2629], ["H", 0.0, 0.3333, 0.2629], ["O", 0.9676, 0.1485, 0.9116], ["Ta", 0.6423, 0.3955, 0.7616], ["Ta", 0.8526, 0.6761, 0.9241], ["O", 0.3655, 0.1927, 0.9641], ["La", 0.6625, 0.6011, 0.684], ["La", 0.1731, 0.117, 0.9272], ["O", 0.6744, 0.8419, 0.9646], ["La", 0.5342, 0.0304, 0.7645], ["O", 0.166, 0.8338, 0.9644], ["O", 0.6229, 0.5202, 0.7326], ["O", 0.8658, 0.8249, 0.7139], ["Ta", 0.8298, 0.3297, 0.6796], ["O", 0.0092, 0.6673, 0.9104], ["O", 0.7987, 0.5532, 0.8276], ["O", 0.5408, 0.2019, 0.9139], ["O", 0.8356, 0.1786, 0.6481], ["O", 0.3777, 0.3444, 0.9133], ["O", 0.6424, 0.2926, 0.858], ["O", 0.548, 0.4587, 0.7879], ["O", 0.6761, 0.3326, 0.6502], ["Ta", 0.0476, 0.2342, 0.7403], ["O", 0.142, 0.3204, 0.9614], ["O", 0.4605, 0.6261, 0.7051], ["O", 0.9864, 0.3165, 0.699], ["O", 0.7833, 0.7778, 0.7799], ["O", 0.1348, 0.5921, 0.7152], ["O", 0.3423, 0.6837, 0.6497], ["O", 0.8535, 0.8488, 0.9151], ["O", 0.1418, 0.1044, 0.8752], ["La", 0.4147, 0.5903, 0.9123], ["O", 0.6266, 0.8578, 0.743], ["O", 0.8506, 0.4872, 0.7664], ["La", 0.472, 0.5898, 0.7574], ["O", 0.2776, 0.9763, 0.9121], ["O", 0.5114, 0.4974, 0.9628], ["O", 0.0015, 0.4938, 0.6504], ["O", 0.0766, 0.5857, 0.8028], ["O", 0.9648, 0.4667, 0.8616], ["Ta", 0.1819, 0.1904, 0.8026], ["O", 0.3327, 0.6917, 0.9618], ["Ta", 0.2875, 0.6822, 0.8102], ["O", 0.1684, 0.8416, 0.649], ["O", 0.3984, 0.9434, 0.7145], ["O", 0.3692, 0.8807, 0.8111], ["O", 0.9984, 0.07, 0.7683], ["O", 0.8465, 0.6694, 0.9651], ["O", 0.9821, 0.9969, 0.9641], ["O", 0.2623, 0.6174, 0.8511], ["O", 0.8398, 0.1528, 0.9633], ["O", 0.3387, 0.2655, 0.8277], ["La", 0.5749, 0.4826, 0.8409], ["O", 0.8134, 0.1541, 0.862], ["O", 0.8556, 0.6808, 0.6496], ["Ta", 0.8002, 0.9829, 0.9361], ["O", 0.4578, 0.6679, 0.8089], ["O", 0.2744, 0.6416, 0.7667], ["La", 0.8427, 0.342, 0.8162], ["O", 0.4987, 0.009, 0.6495], ["Ta", 0.3169, 0.8626, 0.9372], ["La", 0.0421, 0.7184, 0.688], ["O", 0.1357, 0.4668, 0.9075], ["La", 0.9721, 0.0906, 0.6732], ["O", 0.6685, 0.9877, 0.9119], ["La", 0.9648, 0.7479, 0.8044], ["Ta", 0.974, 0.1104, 0.8638], ["O", 0.8336, 0.4874, 0.699], ["La", 0.5241, 0.8662, 0.6871], ["O", 0.2328, 0.3151, 0.7688], ["O", 0.1731, 0.2405, 0.7103], ["La", 0.4475, 0.147, 0.6877], ["O", 0.8274, 0.3026, 0.9138], ["O", 0.3048, 0.7425, 0.9054], ["O", 0.6799, 0.5151, 0.9132], ["O", 0.4785, 0.4893, 0.6499], ["O", 0.0664, 0.749, 0.7543], ["O", 0.3136, 0.16, 0.6489], ["O", 0.4792, 0.9872, 0.9625], ["Ta", 0.1172, 0.6255, 0.876], ["O", 0.5124, 0.0028, 0.8675], ["Ta", 0.819, 0.8988, 0.7472], ["Ta", 0.6631, 0.1752, 0.8849], ["O", 0.6656, 0.3487, 0.9656], ["La", 0.6236, 0.8889, 0.8382], ["Ta", 0.9947, 0.3454, 0.9339], ["Ta", 0.0696, 0.5783, 0.7546], ["O", 0.0535, 0.2212, 0.8278], ["O", 0.8722, 0.0787, 0.7233], ["O", 0.9921, 0.4737, 0.9639], ["O", 0.694, 0.0386, 0.8], ["O", 0.1585, 0.0062, 0.8084], ["O", 0.5183, 0.228, 0.7396], ["La", 0.3111, 0.0262, 0.8521], ["O", 0.1398, 0.2974, 0.6464], ["O", 0.8663, 0.9289, 0.8507], ["O", 0.6255, 0.2524, 0.7921], ["O", 0.6931, 0.8467, 0.6515], ["La", 0.2427, 0.4827, 0.6808], ["O", 0.6838, 0.173, 0.6993], ["Ta", 0.5281, 0.3427, 0.9363], ["O", 0.5496, 0.6499, 0.8728], ["O", 0.1261, 0.7817, 0.8543], ["O", 0.0057, 0.3622, 0.7613]]}, "structure_after_r2scan": {"lattice_angstrom": [[9.228, 5.328, 0.0], [-9.228, 5.328, 0.0], [0.0, 0.0, 44.783]], "sites_fractional": [["Si", 0.0013, 0.5008, 0.6132], ["Si", 0.1706, 0.8368, 0.6133], ["Si", 0.0018, 0.9991, 0.6017], ["Si", 0.1613, 0.3291, 0.6103], ["Si", 0.3357, 0.6714, 0.6132], ["Si", 0.3308, 0.1636, 0.6132], ["Si", 0.4943, 0.4959, 0.6134], ["Si", 0.6698, 0.8326, 0.6145], ["Si", 0.4997, 0.0017, 0.6131], ["Si", 0.667, 0.3334, 0.6132], ["Si", 0.8353, 0.6669, 0.6133], ["Si", 0.8328, 0.172, 0.611], ["C", 0.1672, 0.6683, 0.5989], ["C", 0.3338, 0.0004, 0.598], ["C", 0.168, 0.1665, 0.5962], ["C", 0.3304, 0.4997, 0.5986], ["C", 0.5044, 0.8357, 0.5991], ["C", 0.4989, 0.3319, 0.5991], ["C", 0.6662, 0.6652, 0.5996], ["C", 0.8339, 0.0016, 0.5985], ["C", 0.6658, 0.1674, 0.5979], ["C", 0.8342, 0.5006, 0.5988], ["C", 0.0009, 0.8318, 0.5976], ["C", 0.9989, 0.335, 0.597], ["Si", 0.1671, 0.6669, 0.5566], ["Si", 0.334, 0.9999, 0.5562], ["Si", 0.1681, 0.1673, 0.5543], ["Si", 0.3328, 0.5005, 0.5563], ["Si", 0.5006, 0.8332, 0.5567], ["Si", 0.5003, 0.3328, 0.5566], ["Si", 0.6656, 0.6655, 0.5568], ["Si", 0.8323, 0.0001, 0.5549], ["Si", 0.6662, 0.1673, 0.556], ["Si", 0.8329, 0.4997, 0.5565], ["Si", 0.0003, 0.8319, 0.5548], ["Si", 0.9996, 0.3347, 0.5555], ["C", 0.1667, 0.5, 0.5418], ["C", 0.3333, 0.8333, 0.5418], ["C", 0.1667, 1.0, 0.5418], ["C", 0.3333, 0.3333, 0.5418], ["C", 0.5, 0.6667, 0.5418], ["C", 0.5, 0.1667, 0.5418], ["C", 0.6667, 0.5, 0.5418], ["C", 0.8333, 0.8333, 0.5418], ["C", 0.6667, 1.0, 0.5418], ["C", 0.8333, 0.3333, 0.5418], ["C", 0.0, 0.6667, 0.5418], ["C", 0.0, 0.1667, 0.5418], ["Si", 0.1667, 0.5, 0.4995], ["Si", 0.3333, 0.8333, 0.4995], ["Si", 0.1667, 1.0, 0.4995], ["Si", 0.3333, 0.3333, 0.4995], ["Si", 0.5, 0.6667, 0.4995], ["Si", 0.5, 0.1667, 0.4995], ["Si", 0.6667, 0.5, 0.4995], ["Si", 0.8333, 0.8333, 0.4995], ["Si", 0.6667, 1.0, 0.4995], ["Si", 0.8333, 0.3333, 0.4995], ["Si", 0.0, 0.6667, 0.4995], ["Si", 0.0, 0.1667, 0.4995], ["C", 0.1667, 0.6667, 0.4854], ["C", 0.3333, 0.0, 0.4854], ["C", 0.1667, 0.1667, 0.4854], ["C", 0.3333, 0.5, 0.4854], ["C", 0.5, 0.8333, 0.4854], ["C", 0.5, 0.3333, 0.4854], ["C", 0.6667, 0.6667, 0.4854], ["C", 0.8333, 0.0, 0.4854], ["C", 0.6667, 0.1667, 0.4854], ["C", 0.8333, 0.5, 0.4854], ["C", 0.0, 0.8333, 0.4854], ["C", 0.0, 0.3333, 0.4854], ["Si", 0.1667, 0.6667, 0.4432], ["Si", 0.3333, 0.0, 0.4432], ["Si", 0.1667, 0.1667, 0.4432], ["Si", 0.3333, 0.5, 0.4432], ["Si", 0.5, 0.8333, 0.4432], ["Si", 0.5, 0.3333, 0.4432], ["Si", 0.6667, 0.6667, 0.4432], ["Si", 0.8333, 0.0, 0.4432], ["Si", 0.6667, 0.1667, 0.4432], ["Si", 0.8333, 0.5, 0.4432], ["Si", 0.0, 0.8333, 0.4432], ["Si", 0.0, 0.3333, 0.4432], ["C", 1.0, 0.5, 0.4293], ["C", 0.1667, 0.8333, 0.4293], ["C", 0.0, 0.0, 0.4293], ["C", 0.1667, 0.3333, 0.4293], ["C", 0.3333, 0.6667, 0.4293], ["C", 0.3333, 0.1667, 0.4293], ["C", 0.5, 0.5, 0.4293], ["C", 0.6667, 0.8333, 0.4293], ["C", 0.5, 1.0, 0.4293], ["C", 0.6667, 0.3333, 0.4293], ["C", 0.8333, 0.6667, 0.4293], ["C", 0.8333, 0.1667, 0.4293], ["Si", 1.0, 0.5, 0.387], ["Si", 0.1667, 0.8333, 0.387], ["Si", 0.0, 0.0, 0.387], ["Si", 0.1667, 0.3333, 0.387], ["Si", 0.3333, 0.6667, 0.387], ["Si", 0.3333, 0.1667, 0.387], ["Si", 0.5, 0.5, 0.387], ["Si", 0.6667, 0.8333, 0.387], ["Si", 0.5, 1.0, 0.387], ["Si", 0.6667, 0.3333, 0.387], ["Si", 0.8333, 0.6667, 0.387], ["Si", 0.8333, 0.1667, 0.387], ["C", 0.1667, 0.6667, 0.373], ["C", 0.3333, 0.0, 0.373], ["C", 0.1667, 0.1667, 0.373], ["C", 0.3333, 0.5, 0.373], ["C", 0.5, 0.8333, 0.373], ["C", 0.5, 0.3333, 0.373], ["C", 0.6667, 0.6667, 0.373], ["C", 0.8333, 0.0, 0.373], ["C", 0.6667, 0.1667, 0.373], ["C", 0.8333, 0.5, 0.373], ["C", 0.0, 0.8333, 0.373], ["C", 0.0, 0.3333, 0.373], ["H", 0.1667, 0.6667, 0.3491], ["H", 0.3333, 0.0, 0.3491], ["H", 0.1667, 0.1667, 0.3491], ["H", 0.3333, 0.5, 0.3491], ["H", 0.5, 0.8333, 0.3491], ["H", 0.5, 0.3333, 0.3491], ["H", 0.6667, 0.6667, 0.3491], ["H", 0.8333, 0.0, 0.3491], ["H", 0.6667, 0.1667, 0.3491], ["H", 0.8333, 0.5, 0.3491], ["H", 0.0, 0.8333, 0.3491], ["H", 0.0, 0.3333, 0.3491], ["Si", 0.9982, 0.4955, 0.0001], ["Si", 0.1642, 0.8319, 0.001], ["Si", 0.9964, 0.9984, 0.0001], ["Si", 0.1628, 0.3304, 0.9978], ["Si", 0.3321, 0.6691, 0.998], ["Si", 0.3388, 0.1706, 0.0004], ["Si", 0.5004, 0.4995, 0.9988], ["Si", 0.6652, 0.8318, 0.0012], ["Si", 0.4971, 0.9976, 0.9992], ["Si", 0.6672, 0.3354, 0.0011], ["Si", 0.8343, 0.6656, 0.0017], ["Si", 0.8326, 0.163, 0.0005], ["C", 0.1646, 0.6646, 0.0135], ["C", 0.3326, 1.0, 0.0138], ["C", 0.1672, 0.1662, 0.0127], ["C", 0.3316, 0.4998, 0.0115], ["C", 0.4987, 0.8326, 0.0137], ["C", 0.5011, 0.3355, 0.015], ["C", 0.6662, 0.6654, 0.0138], ["C", 0.8315, 0.9982, 0.0149], ["C", 0.6654, 0.165, 0.0128], ["C", 0.835, 0.4998, 0.0146], ["C", 0.9994, 0.8337, 0.0143], ["C", 0.9987, 0.3301, 0.014], ["Si", 0.1663, 0.6659, 0.0559], ["Si", 0.3334, 0.0001, 0.0561], ["Si", 0.1668, 0.1668, 0.0556], ["Si", 0.3327, 0.4998, 0.0551], ["Si", 0.4994, 0.8331, 0.056], ["Si", 0.4999, 0.3339, 0.0565], ["Si", 0.6661, 0.666, 0.0562], ["Si", 0.833, 0.9998, 0.0566], ["Si", 0.6661, 0.1658, 0.0558], ["Si", 0.8339, 0.4999, 0.0565], ["Si", 0.0, 0.8336, 0.0564], ["Si", 1.0, 0.3326, 0.0561], ["C", 0.1667, 0.5, 0.0702], ["C", 0.3333, 0.8333, 0.0702], ["C", 0.1667, 1.0, 0.0702], ["C", 0.3333, 0.3333, 0.0702], ["C", 0.5, 0.6667, 0.0702], ["C", 0.5, 0.1667, 0.0702], ["C", 0.6667, 0.5, 0.0702], ["C", 0.8333, 0.8333, 0.0702], ["C", 0.6667, 1.0, 0.0702], ["C", 0.8333, 0.3333, 0.0702], ["C", 0.0, 0.6667, 0.0702], ["C", 0.0, 0.1667, 0.0702], ["Si", 0.1667, 0.5, 0.1124], ["Si", 0.3333, 0.8333, 0.1124], ["Si", 0.1667, 1.0, 0.1124], ["Si", 0.3333, 0.3333, 0.1124], ["Si", 0.5, 0.6667, 0.1124], ["Si", 0.5, 0.1667, 0.1124], ["Si", 0.6667, 0.5, 0.1124], ["Si", 0.8333, 0.8333, 0.1124], ["Si", 0.6667, 1.0, 0.1124], ["Si", 0.8333, 0.3333, 0.1124], ["Si", 0.0, 0.6667, 0.1124], ["Si", 0.0, 0.1667, 0.1124], ["C", 0.1667, 0.6667, 0.1265], ["C", 0.3333, 0.0, 0.1265], ["C", 0.1667, 0.1667, 0.1265], ["C", 0.3333, 0.5, 0.1265], ["C", 0.5, 0.8333, 0.1265], ["C", 0.5, 0.3333, 0.1265], ["C", 0.6667, 0.6667, 0.1265], ["C", 0.8333, 0.0, 0.1265], ["C", 0.6667, 0.1667, 0.1265], ["C", 0.8333, 0.5, 0.1265], ["C", 0.0, 0.8333, 0.1265], ["C", 0.0, 0.3333, 0.1265], ["Si", 0.1667, 0.6667, 0.1687], ["Si", 0.3333, 0.0, 0.1687], ["Si", 0.1667, 0.1667, 0.1687], ["Si", 0.3333, 0.5, 0.1687], ["Si", 0.5, 0.8333, 0.1687], ["Si", 0.5, 0.3333, 0.1687], ["Si", 0.6667, 0.6667, 0.1687], ["Si", 0.8333, 0.0, 0.1687], ["Si", 0.6667, 0.1667, 0.1687], ["Si", 0.8333, 0.5, 0.1687], ["Si", 0.0, 0.8333, 0.1687], ["Si", 0.0, 0.3333, 0.1687], ["C", 1.0, 0.5, 0.1826], ["C", 0.1667, 0.8333, 0.1826], ["C", 0.0, 0.0, 0.1826], ["C", 0.1667, 0.3333, 0.1826], ["C", 0.3333, 0.6667, 0.1826], ["C", 0.3333, 0.1667, 0.1826], ["C", 0.5, 0.5, 0.1826], ["C", 0.6667, 0.8333, 0.1826], ["C", 0.5, 1.0, 0.1826], ["C", 0.6667, 0.3333, 0.1826], ["C", 0.8333, 0.6667, 0.1826], ["C", 0.8333, 0.1667, 0.1826], ["Si", 1.0, 0.5, 0.2249], ["Si", 0.1667, 0.8333, 0.2249], ["Si", 0.0, 0.0, 0.2249], ["Si", 0.1667, 0.3333, 0.2249], ["Si", 0.3333, 0.6667, 0.2249], ["Si", 0.3333, 0.1667, 0.2249], ["Si", 0.5, 0.5, 0.2249], ["Si", 0.6667, 0.8333, 0.2249], ["Si", 0.5, 1.0, 0.2249], ["Si", 0.6667, 0.3333, 0.2249], ["Si", 0.8333, 0.6667, 0.2249], ["Si", 0.8333, 0.1667, 0.2249], ["C", 0.1667, 0.6667, 0.239], ["C", 0.3333, 0.0, 0.239], ["C", 0.1667, 0.1667, 0.239], ["C", 0.3333, 0.5, 0.239], ["C", 0.5, 0.8333, 0.239], ["C", 0.5, 0.3333, 0.239], ["C", 0.6667, 0.6667, 0.239], ["C", 0.8333, 0.0, 0.239], ["C", 0.6667, 0.1667, 0.239], ["C", 0.8333, 0.5, 0.239], ["C", 0.0, 0.8333, 0.239], ["C", 0.0, 0.3333, 0.239], ["H", 0.1667, 0.6667, 0.2629], ["H", 0.3333, 0.0, 0.2629], ["H", 0.1667, 0.1667, 0.2629], ["H", 0.3333, 0.5, 0.2629], ["H", 0.5, 0.8333, 0.2629], ["H", 0.5, 0.3333, 0.2629], ["H", 0.6667, 0.6667, 0.2629], ["H", 0.8333, 0.0, 0.2629], ["H", 0.6667, 0.1667, 0.2629], ["H", 0.8333, 0.5, 0.2629], ["H", 0.0, 0.8333, 0.2629], ["H", 0.0, 0.3333, 0.2629], ["O", 0.966, 0.1448, 0.9117], ["Ta", 0.636, 0.3885, 0.7623], ["Ta", 0.8486, 0.6723, 0.924], ["O", 0.3627, 0.1903, 0.9637], ["La", 0.6618, 0.5969, 0.684], ["La", 0.1709, 0.1108, 0.9271], ["O", 0.6708, 0.8391, 0.9643], ["La", 0.5265, 0.0234, 0.7651], ["O", 0.1639, 0.8324, 0.964], ["O", 0.6144, 0.5072, 0.7321], ["O", 0.8669, 0.821, 0.7121], ["Ta", 0.8314, 0.3277, 0.6791], ["O", 0.0035, 0.6638, 0.9093], ["O", 0.7903, 0.5463, 0.8266], ["O", 0.539, 0.1995, 0.914], ["O", 0.8362, 0.1758, 0.6476], ["O", 0.375, 0.3389, 0.9126], ["O", 0.6406, 0.2865, 0.858], ["O", 0.5411, 0.4545, 0.7881], ["O", 0.6752, 0.331, 0.6499], ["Ta", 0.0518, 0.2295, 0.7398], ["O", 0.1416, 0.3181, 0.9611], ["O", 0.4635, 0.6269, 0.7049], ["O", 0.9878, 0.3114, 0.6974], ["O", 0.7766, 0.7658, 0.7775], ["O", 0.1336, 0.586, 0.715], ["O", 0.3424, 0.6818, 0.6495], ["O", 0.8481, 0.8446, 0.9148], ["O", 0.1354, 0.0936, 0.875], ["La", 0.4104, 0.5852, 0.9127], ["O", 0.6318, 0.8631, 0.7416], ["O", 0.8434, 0.4754, 0.7661], ["La", 0.4809, 0.5974, 0.7578], ["O", 0.2758, 0.9707, 0.9118], ["O", 0.508, 0.4959, 0.9623], ["O", 0.9991, 0.4899, 0.6499], ["O", 0.0729, 0.5797, 0.8018], ["O", 0.9615, 0.4612, 0.8608], ["Ta", 0.1775, 0.1813, 0.8027], ["O", 0.3314, 0.6899, 0.9617], ["Ta", 0.2842, 0.6793, 0.8103], ["O", 0.1637, 0.8423, 0.6492], ["O", 0.3896, 0.9372, 0.7125], ["O", 0.3652, 0.8783, 0.8108], ["O", 0.9953, 0.0615, 0.7674], ["O", 0.8452, 0.6666, 0.9649], ["O", 0.9803, 0.9943, 0.9637], ["O", 0.2567, 0.6088, 0.8508], ["O", 0.839, 0.1514, 0.9631], ["O", 0.3346, 0.2547, 0.828], ["La", 0.5681, 0.4726, 0.8416], ["O", 0.8083, 0.1467, 0.8619], ["O", 0.8549, 0.6814, 0.6493], ["Ta", 0.7988, 0.9796, 0.9363], ["O", 0.4572, 0.6698, 0.8088], ["O", 0.2735, 0.6404, 0.7666], ["La", 0.8345, 0.3317, 0.8163], ["O", 0.4977, 0.0074, 0.6491], ["Ta", 0.3161, 0.8584, 0.9375], ["La", 0.0433, 0.7187, 0.6894], ["O", 0.131, 0.4617, 0.9072], ["La", 0.9757, 0.0921, 0.6729], ["O", 0.6669, 0.9844, 0.912], ["La", 0.9584, 0.7392, 0.8035], ["Ta", 0.9689, 0.1028, 0.8638], ["O", 0.8343, 0.4849, 0.6985], ["La", 0.5283, 0.8678, 0.687], ["O", 0.2291, 0.305, 0.7688], ["O", 0.1763, 0.2384, 0.7091], ["La", 0.4471, 0.1447, 0.6875], ["O", 0.8258, 0.2974, 0.9136], ["O", 0.3018, 0.7381, 0.9054], ["O", 0.6758, 0.5113, 0.9127], ["O", 0.48, 0.4891, 0.6495], ["O", 0.0547, 0.7371, 0.7522], ["O", 0.3077, 0.156, 0.6486], ["O", 0.4787, 0.9857, 0.9623], ["Ta", 0.1132, 0.6185, 0.8759], ["O", 0.5085, 0.9981, 0.8679], ["Ta", 0.8218, 0.8953, 0.746], ["Ta", 0.6605, 0.17, 0.8852], ["O", 0.6649, 0.3472, 0.9652], ["La", 0.6194, 0.8847, 0.8387], ["Ta", 0.992, 0.3416, 0.9342], ["Ta", 0.0667, 0.57, 0.7545], ["O", 0.0492, 0.2132, 0.8278], ["O", 0.8803, 0.0746, 0.7209], ["O", 0.9913, 0.4735, 0.9635], ["O", 0.69, 0.0342, 0.7999], ["O", 0.1529, 0.9965, 0.8074], ["O", 0.5183, 0.2207, 0.7395], ["La", 0.3058, 0.0187, 0.852], ["O", 0.1401, 0.297, 0.6458], ["O", 0.8611, 0.9228, 0.8496], ["O", 0.614, 0.2445, 0.793], ["O", 0.6954, 0.8473, 0.6508], ["La", 0.2451, 0.4823, 0.6808], ["O", 0.6841, 0.1678, 0.6979], ["Ta", 0.5261, 0.3404, 0.9362], ["O", 0.5424, 0.6421, 0.8728], ["O", 0.1225, 0.7722, 0.8532], ["O", 0.0031, 0.3557, 0.7593]]}, "definitions": "The barrier for holes is the channel's valence edge less the insulator's, and that for electrons is the insulator's conduction edge less the channel's. By our own rule, the glass's valence edge passes over one filled level for every 20 anions, which in oxides usually puts it 0.2 to 0.7 eV under the highest, and with nitrogen can put it further. Its conduction edge passes over up to as many empty levels that are spread over fewer than ten atoms.", "run_times": ["r²SCAN and HSE06 on the channel's crystal (8 atoms): 8 s on 16 vCPUs (Intel Xeon).", "melt, quench and vibrations of the glass with PET-MAD, 6 runs (96 atoms): 707 to 2,110 s each on 4 vCPUs (AMD EPYC, Intel Xeon).", "r²SCAN relaxation of the glass in the DFT code, 6 runs (96 atoms): 249 to 568 s each on 16 vCPUs (AMD EPYC).", "levels of the glass in the DFT code, once with HSE06 and twice with dielectric-dependent PBE0, 6 runs (96 atoms): 239 to 573 s each on 16 vCPUs (AMD EPYC, Intel Xeon).", "melt and quench of the insulator on the channel with PET-MAD, 10 runs (270 atoms): 1,051 to 1,424 s each on 16 vCPUs (AMD EPYC).", "r²SCAN relaxation of the stack in the DFT code, 10 runs (366 atoms): 294 to 514 s each on 16 vCPUs (AMD EPYC, Intel Xeon)."]}